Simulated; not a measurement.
{"formula": "LaCu2As2O4Se2", "space_group": "C2/m", "property": "orbital make-up of the electronic states", "method": {"name": "r²SCAN, with Löwdin's projections of the states", "program": "our DFT code", "known_error": "In our tests on 61 crystals, our DFT code and VASP agreed within 0.05 eV on a centre and 1 point on a share nine times in ten, but another choice of orbitals often changes a share by 10 to 60% of itself, and typically moves a centre by 0.1 eV, or by 0.3 for an early metal's d and 0.7 for a metal's p."}, "notes": ["Our DFT code projects the states on free atoms' orbitals, made orthogonal by Löwdin's method, and our own script averages over energy, so counts and shares are approximate.", "A shell's centre is the mean energy of the middle 80% of its filled states, over all its element's atoms, and its marks are the means around their 10% and 90% points. Its count includes its share of the bonds, so a formally empty shell has one too.", "What a shell has below the lowest energy that is counted, as in the 2s bands of N, O and F, is left out, so its count can be short.", "Energies are from the Fermi level, and states are counted down to −12 eV, or −17 for As 4s. A shell may have gaps between its marks, so its centre is a mean and needn't be a level. Weight in a distant band can pull a mark far out, and the centre too.", "Densities of states are of both spins, and are converged to about 5%, except beside narrow peaks and in dips. Those at the Fermi level are averaged over about 0.1 eV, so beside a steep edge they take in its tail.", "The rest of the states lies in shells that aren't named, such as most elements' outer s, or in no orbital, as between the atoms. Most metals' empty p shells aren't projected on, so their neighbours' counts and shares take in part of that weight.", "The d shell of La is wide enough to take in part of the neighbours' states, so its weight in the filled states and at the Fermi level can be too high.", "The f shell of La is empty in the free atom, so its count is mixed in from other states, and its weight in the filled states and at the Fermi level depends much on the projection.", "These states are calculated without spin–orbit coupling, which would split Se 4p."], "values": {"filled_shells": {"La 5d": {"electrons_per_atom": 1.1, "centre_eV": -4.37, "lower_mark_eV": -6.7, "upper_mark_eV": -2.4}, "La 4f": {"electrons_per_atom": 0.2, "centre_eV": -3.19, "lower_mark_eV": -5.8, "upper_mark_eV": -1.8}, "Cu 3d": {"electrons_per_atom": 9.7, "centre_eV": -2.27, "lower_mark_eV": -3.7, "upper_mark_eV": -0.9}, "As 4s": {"electrons_per_atom": 1.4, "centre_eV": -8.15, "lower_mark_eV": -10.6, "upper_mark_eV": -1.8}, "As 4p": {"electrons_per_atom": 1.8, "centre_eV": -4.5, "lower_mark_eV": -5.8, "upper_mark_eV": -1.4}, "O 2p": {"electrons_per_atom": 4.8, "centre_eV": -3.7, "lower_mark_eV": -6.5, "upper_mark_eV": -2.0}, "Se 4p": {"electrons_per_atom": 4.7, "centre_eV": -3.16, "lower_mark_eV": -5.4, "upper_mark_eV": -0.4}}, "states_at_the_fermi_level_per_eV_per_atom": 0.24, "mean_states_per_eV_per_atom_in_ranges_from_the_fermi_level": {"−1.5 to 0 eV": 0.43, "−0.3 to 0 eV": 0.31, "0 to 0.3 eV": 0.22, "0 to 1.5 eV": 0.061}, "shares_at_the_fermi_level_percent": {"Se 4p": 53, "Cu 3d": 38, "O 2p": 2, "As 4p": 2, "As 4s": 1, "the rest": 3}, "states_at_the_fermi_level_per_eV_per_atom_of_its_element": {"La 5d": 0.004, "La 4f": 0.002, "Cu 3d": 0.5, "As 4s": 0.011, "As 4p": 0.026, "O 2p": 0.015, "Se 4p": 0.7}}, "structure": {"cell": {"a": 5.833, "b": 5.776, "c": 11.807, "beta": 97.94}, "sites": [["La", "2a", 0, 0, 0], ["Cu", "4h", 0, 0.268, 0.5], ["As", "4i", 0.4664, 0, 0.2037], ["O", "8j", 0.1699, 0.2785, 0.8789], ["Se", "4i", 0.2076, 0, 0.3845]], "relaxed_in": "r²SCAN", "starting_structure": "a calculated one from the Alexandria database"}, "ground_state": {"method": "r²SCAN", "program": "our DFT code", "energy_above_hull_meV_per_atom": 87, "magnetic_order": "none"}, "notes_on_the_results": {"notes": ["Within 1.5 eV of the Fermi level the density of states, per eV and atom and averaged over about 0.1 eV, is highest (0.80) at −0.40 eV. It stays above half of that from −0.78 to −0.23 eV. Unaveraged, it is under 0.002, as in a gap or a very light band, from about +0.48 to +1.48 eV.", "The remaining notes are on the crystal's structure and ground state.", "The ground state's Fermi level lies about 0.5 eV below a gap of about 1.0 eV, with 1 hole between them for every 11 atoms."]}, "run_times": {"this_property": ["Our DFT code, r²SCAN single point with density of states (11 atoms, 243 k-points, 1,536-point k-mesh for the density of states): 35 s on 16 vCPUs (AMD EPYC)."]}}